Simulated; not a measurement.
{"formula": "Ca2GeO4", "space_group": "I4/mmm", "property": "point defect", "of": {"defect": "Al on Ge's site"}, "method": {"name": "HSE06 supercell at one k-point, with the atoms held where r²SCAN left them after a search in PBEsol, and corrected for its size", "program": "VASP 6.6.1, with our DFT code for the band gap and the permittivities, and pydefect 0.10.1 for the correction", "known_error": "Only two deep acceptors' levels were checked, which were 0.06 and 0.13 eV deeper than measured; it binds localised holes less deeply than our study in r²SCAN, by up to 2 eV in the widest gaps."}, "notes": ["Charges from +3 to −1 were calculated, in a supercell of 63 atoms whose images lie 9.8 Å apart. There, at one mean-value k-point, away from Γ, VASP relaxed 14 defect structures with PBEsol, and then, with r²SCAN, the best at each charge that the defect held. A relaxation stops, often at its first step in the second functional, once it is predicted to gain under 4 meV more in the first or 8 meV in the second, and that gain is counted. One that runs out of steps may have up to 50 meV left. The size correction (after Kumagai and Oba) uses a static permittivity of 12 to 25 by axis.", "Only the nearest neighbours are listed, so longer bonds may be left out.", "The remaining notes are on the crystal's structure and ground state.", "A real form can lie above another if it is made at high pressure or temperature. DFT can also misrank two forms, as r²SCAN puts rutile above anatase, and hcp Co above bcc.", "The gap in r²SCAN is typically 20 to 30% too narrow, by our tests."], "caution": "Some of these results are doubtful; see the notes after them.", "values": {"host_band_gap_eV": 5.08, "stable_charges": [0, -1], "further_charges_may_be_stable": true, "transition_levels": [{"charges": "0/-1", "above_valence_band_eV": 0.64, "below_conduction_band_eV": 4.44}]}, "structure": {"cell": {"a": 3.73, "c": 11.706}, "sites": [["Ca", "4e", 0, 0, 0.3543], ["Ge", "2a", 0, 0, 0], ["O", "4c", 0, 0.5, 0], ["O", "4e", 0, 0, 0.1614]], "relaxed_in": "r²SCAN", "starting_structure": "a calculated one from the Materials Project"}, "ground_state": {"method": "r²SCAN", "program": "our DFT code", "energy_above_hull_meV_per_atom": 99, "magnetic_order": "none"}, "notes_on_the_results": {"notes": ["VASP then ran HSE06 on two of the defect's structures and on the perfect cell, with the atoms held. Those are the states that were stable in r²SCAN or might become so, and the hybrid hasn't tested any other charge. The valence-band top is the perfect cell's highest level, moved by r²SCAN's step from its k-point to the true top, and the gap of 5.1 eV is HSE06's by our DFT code.", "As the Fermi level rises through the gap, the defect's charge goes from 0 to −1. (0/−1) lies 0.64 eV above the valence-band top and 4.44 eV below the conduction-band bottom. No positive state was found to be stable in the gap (but no starting structure put a second hole into the first one's distortion).", "Counting from the valence-band top, the study from r²SCAN's energies, in the same gap, has (0/−1) at 1.07 eV. That study's energy at a charge of 0 isn't plain r²SCAN's, whose self-interaction tends to spread a carrier. The trapped hole's energy is taken from its orbital, as calculated in the same structure without that carrier.", "At a charge of −1, it has 6 O at 1.85 to 1.93 Å, where Ge had 6 O at 1.87 Å. At a charge of 0, with one unpaired electron and 67% of the atoms' spin on one O, it has 6 O at 1.84 to 1.93 Å, where Ge had 6 O at 1.87 Å.", "With self-interaction taken out, the study in r²SCAN traps a hole 1.07 eV from the valence-band top, at a charge of 0. Methods can differ by half an eV or more on such a carrier, even on one structure.", "HSE06 often makes so wide a gap too narrow, by a few tenths of an eV or, in the widest, by over 2 eV, so levels may lie further from one edge or both than is given, and one just inside the true gap may be missed.", "The remaining notes are on the crystal's structure and ground state.", "The crystal lies 99 meV per atom above another structure of this formula, a measured one (COD 2104154) in space group Pnma."]}, "run_times": {"this_property": ["Our DFT code, r²SCAN single point (7 atoms, 100 k-points): 5 s on 4 vCPUs (AMD EPYC).", "Our DFT code, HSE06 single point with band energies (7 atoms, 75 k-points, bands at 3 k-points): 16 s on 16 vCPUs (AMD EPYC).", "Our DFT code, r²SCAN single point with band energies (7 atoms, 243 k-points, bands at 4 k-points): 4 s on 4 vCPUs (AMD EPYC).", "Our DFT code, r²SCAN DFPT Γ-point phonons, permittivity and Born charges with their ground state (7 atoms, 100 k-points, further k-points of its own for the field's response): 20 s on 4 vCPUs (AMD EPYC).", "pydefect, finite-size charge corrections, 22 runs: 2 to 3 s each on 4 vCPUs (AMD EPYC), summing to 56 s.", "Its runs, timed or not, include those on the perfect crystal, and the semilocal search for the defect's structures."]}}